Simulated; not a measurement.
{"material": "amorphous Si₈₅Mg₁₅ oxide", "nominal_atomic_percent": {"Mg": 5.26, "O": 64.91, "Si": 29.82}, "how_its_cells_were_made": "The learned potential PET-MAD-S 1.6 cooled 6 melts of about 101 atoms (starting temperature 4200 to 4500 K) at 92 to 98 K/ps, with its pressure corrected to DFT's, to 45% of their starting temperature, and then to 300 K in a few ps. VASP, in r²SCAN+rVV10 without spin, then relaxed each glass's atoms and volume at 0 K. Springs kept the hot anions from pairing. So fast a quench leaves more disorder than a real glass has, and the composition may really crystallise or unmix.", "cell": "Number 1 of 6. One cell's values scatter about the glass's.", "atoms_in_the_cell": {"Mg": 5, "O": 65, "Si": 30}, "structure": {"method": "A learned potential's quench, last relaxed in r²SCAN+rVV10 by our DFT code.", "cubic_cell_side_angstrom": 11.197, "positions_angstrom": {"Mg": [[2.63, 4.1, 7.78], [0.53, 5.99, 5.9], [5.5, 8.49, 8.73], [3.75, 2.69, 9.94], [0.51, 2.47, 6.25]], "O": [[10.79, 4.99, 3.03], [10.61, 7.05, 7.27], [3.55, 7.49, 4.73], [8.28, 8.37, 6.4], [0.95, 7.0, 4.43], [7.96, 0.96, 8.22], [8.95, 0.85, 3.34], [9.6, 5.44, 0.68], [6.67, 0.73, 10.52], [1.45, 0.73, 5.48], [0.4, 6.94, 1.43], [8.34, 3.44, 3.3], [6.43, 4.81, 2.14], [5.82, 2.69, 3.65], [0.03, 3.95, 10.64], [2.51, 7.87, 11.17], [7.33, 9.16, 2.34], [6.37, 5.52, 8.95], [9.94, 9.33, 2.64], [4.05, 1.04, 4.78], [3.52, 0.05, 7.14], [11.05, 6.31, 9.8], [8.0, 6.12, 6.9], [5.79, 0.18, 2.93], [10.69, 2.62, 4.17], [10.2, 2.47, 1.67], [5.32, 9.12, 3.97], [4.05, 4.41, 9.13], [8.19, 10.02, 9.59], [8.93, 4.77, 9.43], [3.99, 0.89, 9.67], [0.41, 1.46, 10.84], [1.91, 2.85, 9.09], [1.6, 9.47, 4.83], [8.95, 1.99, 10.69], [6.99, 2.38, 1.32], [2.35, 8.3, 2.57], [6.79, 3.32, 10.06], [10.19, 2.39, 7.39], [9.97, 11.19, 0.9], [4.08, 7.02, 9.26], [0.89, 4.23, 5.31], [7.69, 3.41, 7.57], [8.38, 1.42, 5.78], [3.78, 1.85, 2.27], [3.65, 9.47, 9.16], [0.55, 11.12, 3.03], [1.56, 7.97, 8.73], [5.79, 10.55, 8.46], [4.91, 6.87, 2.55], [2.68, 2.58, 6.56], [8.87, 8.37, 0.37], [8.85, 7.65, 9.02], [0.75, 9.52, 0.91], [5.74, 7.77, 7.05], [6.52, 8.12, 10.27], [7.59, 10.36, 4.66], [5.03, 5.68, 0.09], [9.09, 7.0, 2.61], [1.67, 3.33, 2.88], [3.81, 4.51, 2.04], [2.45, 3.03, 0.35], [10.31, 10.77, 5.22], [6.34, 6.86, 4.75], [1.41, 5.6, 7.65]], "Si": [[1.49, 8.12, 1.23], [7.46, 4.3, 8.91], [7.16, 11.17, 9.17], [10.3, 6.12, 1.98], [3.01, 1.11, 6.02], [8.64, 2.09, 7.26], [6.54, 10.04, 3.46], [6.88, 3.35, 2.62], [1.15, 2.83, 10.46], [0.58, 6.72, 8.44], [9.5, 2.34, 3.11], [0.48, 3.9, 3.8], [2.93, 3.18, 1.92], [8.04, 8.5, 10.17], [10.18, 1.49, 0.38], [7.35, 2.11, 10.97], [8.73, 8.46, 1.98], [4.85, 1.4, 3.42], [8.98, 7.33, 7.46], [2.89, 8.09, 9.63], [10.15, 5.11, 10.41], [8.82, 0.19, 4.83], [4.16, 10.96, 8.62], [2.1, 8.03, 4.17], [4.92, 5.64, 9.68], [6.96, 7.28, 6.21], [5.04, 5.52, 1.69], [5.03, 7.54, 4.03], [0.65, 10.75, 4.63], [10.93, 10.33, 1.87]]}}, "density": {"method": "The volume that VASP's r²SCAN+rVV10 gave after the learned potential's quench.", "known_error": "It was 4% from the measured density (root mean square) in 45 oxide glasses and dense films.", "g_per_cm3": 2.37}, "thermal_conductivity": {"method": "Calculated by the harmonic theory of Allen and Feldman, in r²SCAN+rVV10 without spin, by our plane-wave PAW DFT code. That relaxed the cell's atoms again at its volume, to 0.003 eV/Å, and found its force constants by perturbation theory, at 500 eV and Γ. They were interpolated to 4×4×4 wavevectors, with the long-ranged forces of the Born charges. A mode's diffusivity sums its couplings to the others by the heat flux, and we gave that sum's delta function a Gaussian's standard deviation of 1.5 meV, which is four spacings of the lower half of the modes. The modes have Bose–Einstein statistics, and the structure is frozen at every temperature. Anharmonicity, the long free paths of sound waves, any electrons' heat and a film's interfaces are left out.", "known_error": "It usually reads low, and it failed its check on films. For about 55 bulk oxide glasses at room temperature, it gave a median 0.8 of the measured value, and 0.65 to 1.1 for eight in ten. About a quarter of those were measured as diffusivities, which we multiplied by our own heat capacities. For 19 oxide and nitride films the median was 0.8 too, but that range was 0.5 to 1.6, and it predicted the changes between one laboratory's films no better than assuming none. In–Zn and In–Ga–Zn oxides read 0.45 to 0.75, and no oxide of Hf or Zr could be checked. Other temperatures are nearly unchecked, and the cold values can be much lower still, as Si₃N₄'s was at 100 K.", "at_300_k_w_per_m_k": 0.965, "along_x_y_and_z_at_300_k_w_per_m_k": [1.02, 0.95, 0.927], "by_temperature_w_per_m_k": {"100 K": 0.468, "150 K": 0.661, "200 K": 0.796, "250 K": 0.893, "300 K": 0.965, "400 K": 1.06, "500 K": 1.12, "600 K": 1.16}}, "dielectric_response": {"method": "Perturbation theory in r²SCAN+rVV10 by our DFT code, on a shifted 2×2×2 mesh, with the ions' part from the harmonic modes at Γ. One soft mode can dominate that part in a cell.", "known_error": "These weren't themselves checked against measurements. In 356 oxide cells both constants were a median 2% above those of a method in VASP, whose static constant erred by about 25% against measured oxides. That one was 1.6 to 1.8 times too high for five of nine films with much La or Zr, and only 0.4 to 0.6 of the four highest measured constants, those of Nb₂O₅, SrTa₂O₆, LaLuO₃ and a bismuth borate.", "electronic_dielectric_constant": 2.25, "static_dielectric_constant": 4.51, "mean_born_charges_e": {"Mg": 1.95, "O": -1.63, "Si": 3.2}}, "run_times": ["r²SCAN+rVV10 relaxation, perturbation theory with a field and Allen–Feldman sums in our DFT code (100 atoms): 404 s on 16 vCPUs (AMD EPYC)."]}